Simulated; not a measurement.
{"formula": "Sr2NpPuO6", "space_group": "P2_1/c", "property": "relaxed structure and formation energy", "method": {"name": "r²SCAN", "program": "dft", "known_error": "On compounds of Pa to Cm in our tests, with or without rVV10, it missed over 50 measured formation enthalpies by 0.07 to 0.08 eV per atom and 147 volumes by 2.2% on average."}, "notes": ["A learned potential took the relaxation's first steps, and DFT finished it. No distortion of lower symmetry was looked for, except any that an order of spins or orbitals brings, so the crystal may be unstable against one.", "The values with spin–orbit coupling rest on a further run, with no atom moved and the spins started along c. All the others leave it out. With Pa to Cm we haven't tested the coupling's effect on the formation energy against measurement, and it can differ much between functionals and between programs.", "The hull is built from a list of measured and predicted phases of these elements, in the same method. Most of those were relaxed by a learned potential and then loosely by DFT, which in a few left the potential's cell as it was.", "In our tests the cohesive energies of Th to Cm missed by up to 1 eV per atom.", "The density takes Pu's mass number as 244.", "A label such as O1 counts that element's sites, in the structure's order.", "Our list of phases has no other structure of this formula, so none was compared.", "A partly filled 5f shell has several states in r²SCAN, and a calculation can end in one that is up to 0.1 eV per atom above the lowest, with another gap and another ranking of the magnetic orders.", "The moments on neptunium and plutonium are the spins alone, without the orbital moment, which opposes the spin and is usually as large or larger. The real moments on neptunium and plutonium, and their order, may be quite different, or they may vanish.", "Neptunium and plutonium have no stable isotopes, so this crystal is radioactive.", "r²SCAN can choose the wrong magnetic order, or give one to a crystal that really has none."], "values": {"formation_energy_eV_per_atom": -3.39, "energy_above_hull_meV_per_atom": 9, "cohesive_energy_eV_per_atom": 6.21, "band_gap_eV": 0.58, "gap_is_direct": true, "least_direct_gap_eV": 0.58, "density_g_per_cm3": 7.92, "volume_Å3_per_atom": 15.77, "magnetic_order": "ferromagnetic", "kind_of_order_is_decided_in_this_method": true, "net_moment_μB_per_formula_unit": 7.0, "formation_energy_with_spin_orbit_eV_per_atom": -3.404, "band_gap_with_spin_orbit_eV": 0.57, "dimensions_of_bonding": 3, "is_polar": false, "nearest_neighbours_Å": {"Np–O": 2.23, "Pu–O": 2.24, "Sr–O": 2.5}, "neighbours": {"Sr": "8 O at 2.50 to 3.13 Å [1 more O at 3.59 Å]", "Np": "6 O (2 at 2.23, 2 at 2.24 and 2 at 2.25 Å) [NpO₆ octahedron]", "Pu": "6 O (4 at 2.24 and 2 at 2.26 Å) [PuO₆ octahedron, angles 86 to 94°]", "O1": "1 Pu at 2.24 Å, 1 Np at 2.25 Å and 3 Sr (1 at 2.53, 1 at 2.80 and 1 at 3.13 Å)", "O2": "1 Np at 2.23 Å, 1 Pu at 2.24 Å and 3 Sr (1 at 2.52, 1 at 2.88 and 1 at 3.01 Å)", "O3": "1 Np at 2.24 Å, 1 Pu at 2.26 Å and 2 Sr at 2.50 and 2.60 Å"}, "shortest_distances_of_other_pairs_Å": {"Sr–Pu": 3.5, "Sr–Np": 3.53}, "lowest_mixture_of_other_formulas": [{"formula": "Sr2PuO4", "space_group": "Pbam", "share_of_atoms": 0.446, "formation_energy_eV_per_atom": -3.273, "structure_is_by_analogy": true}, {"formula": "SrNpO3", "space_group": "Pnma", "share_of_atoms": 0.364, "formation_energy_eV_per_atom": -3.433, "structure_is_from": "OQMD"}, {"formula": "Np3Pu4O14", "space_group": "C2/m", "share_of_atoms": 0.191, "formation_energy_eV_per_atom": -3.625, "structure_is_by_analogy": true}], "energy_above_that_mixture_meV_per_atom": 9}, "structure": {"cell": {"a": 5.984, "b": 6.153, "c": 10.464, "beta": 125.05}, "sites": [["Sr", "4e", 0.2406, 0.0471, 0.7527], ["Np", "2a", 0, 0, 0], ["Pu", "2d", 0.5, 0, 0.5], ["O", "4e", 0.1427, 0.204, 0.4401], ["O", "4e", 0.2478, 0.7008, 0.4472], ["O", "4e", 0.3548, 0.0455, 0.2495]], "relaxed_in": "r²SCAN", "before_relaxation": {"source": "a calculated one from the Alexandria database", "space_group": "P2_1/c", "cell": {"a": 6.013, "b": 6.146, "c": 10.471, "beta": 125.01}, "sites": [["Sr", "4e", 0.2385, 0.0438, 0.7505], ["Np", "2a", 0, 0, 0], ["Pu", "2d", 0.5, 0, 0.5], ["O", "4e", 0.1439, 0.2095, 0.4438], ["O", "4e", 0.2382, 0.701, 0.4469], ["O", "4e", 0.3467, 0.0396, 0.2453]]}}, "notes_on_the_results": {"notes": ["Through its 8 O, Sr shares faces with 1 Np and 1 Pu, edges with 4 Sr, 2 Np and 2 Pu, and corners with 6 Sr, 1 Np and 1 Pu. Through its 6 O, Np shares faces with 2 Sr, edges with 4 Sr, and corners with 2 Sr and 6 Pu. Through its 6 O, Pu shares faces with 2 Sr, edges with 4 Sr, and corners with 2 Sr and 6 Np.", "The formation energy is relative to fcc Sr (ferromagnetic in r²SCAN, unlike the real metal; the moments lower that metal by about 8 meV per Sr atom), α-Np, distorted δ-Pu (not its usual form, antiferromagnetic in r²SCAN, unlike the real metal) and O₂ molecules.", "The band gap is direct, at Γ. Both edges of the gap belong to the majority spin. r²SCAN puts the filled 5f levels of neptunium and plutonium too high and the empty ones too low, so the real gap may be much wider than r²SCAN's, as it was by 1.5 to 2 eV in our tests of three dioxides.", "Spin–orbit coupling changes the gap by at most a third, and on average narrows the direct gaps by under a third of the least one, so the bands are taken not to be inverted by it."]}, "run_times": {"relaxation_and_ground_state": ["The learned potential PET-OMat, first guess at the structure, which DFT may not use (20 atoms): 14 s on 4 vCPUs (AMD EPYC).", "r²SCAN single point (20 atoms, 36 k-points, spin-polarised): 2.7 min on 4 vCPUs (Intel Xeon).", "r²SCAN single point, 28 runs (spin-polarised): from 37 s (20 atoms, 75 k-points, light settings) to 11 min (40 atoms, 70 k-points) on 16 vCPUs, summing to 66 min.", "r²SCAN relaxation (20 atoms, 75 k-points, spin-polarised, 7 steps): 3.9 min on 16 vCPUs (Intel Xeon).", "r²SCAN single point with band energies, 3 runs (20 atoms, spin-polarised): from 62 s (36 k-points, bands at 19 k-points) to 2.1 min (140 k-points, bands at 21 k-points) on 16 vCPUs, summing to 5.0 min.", "r²SCAN+SOC single point with band energies, 2 runs (20 atoms, 36 k-points): 8.3 min (bands at 19 k-points) and 40 min (with a search for the band edges over many further k-points) on 16 vCPUs (Intel Xeon).", "Together these used 33 vCPU-hours."]}}